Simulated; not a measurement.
{"step": "Si• + HF → Si–F + H", "site": "a dangling bond on Si, backed by two N and one O", "place": "1.9 Å into the amorphous Si₄O₅N₂ from interface 1, Si(001) under Si₄O₅N₂", "stack": "Si₄O₅N₂ on Si(001)", "series": ["a molecule that passivates one dangling bond and frees an H atom (at H150, a dangling bond on Si, backed by two N and one O) in a stack of Si₄O₅N₂ on Si(001), by the molecule", "the step X• + HF → X–F + H (X is the site's own atom), at the dangling bonds in a stack of Si₄O₅N₂ on Si(001)"], "model": "The clean cell has 236 atoms and is 11.5 × 11.5 Å in the plane. It repeats 18 Å of Si and 11 Å of amorphous Si₄O₅N₂, with no vacuum. In the plane the Si has r²SCAN's lattice constant (a = 5.444 Å). The film is one small, fully bonded network of about 2.4 g/cm³, which stands in for the glass. The channel's atoms with one, two and three bonds to O or N number 4, 4 and 1 at interface 1, and 4, 5 and 3 at interface 2. The cell is one of 48 networks that were annealed by switching bonds under a model of springs, with six H atoms on chosen sorts of site. The learned potential PET-MAD relaxed the lowest, and r²SCAN chose among eight for a low energy, a clean gap, a small field in the channel and a usual density. The cell was aged until 47 anneals and pushes with PET-MAD proposed nothing that r²SCAN put 0.01 eV lower. r²SCAN then relaxed its atoms and its period. A real interface has many local structures, and this is only one.", "method": "Plane-wave PAW DFT in our DFT code, with waves that fade out about a cutoff of 510 eV and end at 561, the one k-point (¼, ¼, ¼) and 0.01 eV of Gaussian smearing. A model of springs sketched routes for this step, with its possible partners and the sides from which they meet. PET-MAD and another learned potential followed those, and proposed 6 routes. The meta-GGA r²SCAN took a single point at each one's top, and relaxed the ends of each, with all atoms free in a fixed lattice. It ran a climbing-image nudged elastic band of five inner images on 3 of them, and the one with about the lowest top is given, with a preference for the named bonds and for low ends. The screened hybrid HSE06 then relaxed that route's ends and band again. The values in the double range-separated hybrid HISS and the long-range corrected hybrid LC-ωPBE are single points on HSE06's structures. The values in r²SCAN+rVV10 and the GGA RPBE are single points on r²SCAN's structures. The periodic images of each stage's fitted dipole are removed by this study's own model of layered dielectrics. Every functional's start, top and end were solved with a search for lower electronic states. This is one step at one site of one model, and another mechanism can be lower. The energies have no vibrations, tunnelling or temperature.", "known_errors": "Against 10 measured activation energies of H₂'s reaction with dangling bonds and of the H's loss, with zero-point terms, HSE06 was 0.35 eV off on average (16% of their size). That missed our marks, but beat predicting no change between like cases. The others' mean misses were: HISS 0.36 eV (17%), r²SCAN 0.39 eV (18%). At the Si and Ge of a channel, its barriers counted from H₂ in the gas were on average 0.33 eV too low (21%), and its energies to free an H atom 0.48 eV too high (18%). Some of the measured barriers count from H₂ dissolved in the oxide, which could move that first error by 0.1 eV (6%) either way. Those are all in Si, SiGe, SiC or SiO₂, and no other material's, passivant's or step's energy was checked. In 162 cases drawn at random, a wider search from another seed found a top over 0.1 eV lower in r²SCAN for 11, by up to 1.05 eV (65% of its barrier). In 124 cases, VASP's r²SCAN barrier on the same structures differed by 0.01 eV on average (0.9%). A site alone was relaxed once from the clean stack's structure, with no search for lower forms. ", "notes": ["In HSE06 and r²SCAN the step between the relaxed ends differs from its name, as Si112–H119 also breaks and Si109–H119 also forms.", "In HSE06 and r²SCAN the H that is given off ends bonded to Si110, and not as a free atom.", "In HSE06 and r²SCAN an atom over 5 Å away moves by over 0.4 Å between the ends, so the energies may include a change in the stack itself.", "In HSE06, HISS, LC-ωPBE, r²SCAN and r²SCAN+rVV10 the end has spin or a change of bonds elsewhere in the stack. Its energy then depends on this thin cell, so no barrier or reaction energy uses it.", "In RPBE the end has an electron in the stack's own bands, or on atoms further from the site. Its energy then may depend on this thin cell, so no barrier or reaction energy uses it."], "conventions": "The reaction energy is the end's less the start's. Each is this route's own local minimum, with the reactants or the products side by side, and their lowest form can lie well under it. Atoms keep their numbers in the clean stack, but for added ones and the site's own H, which follow those, and z runs across the layers. Each near atom is given in one periodic image, so a bond may cross the cell's edge. An IAO charge is an atom's charge in our DFT code's intrinsic atomic orbitals.", "bonds_in_HSE06": {"broken": ["Si109–Si110", "Si112–H119", "F237–H238"], "formed": ["Si109–H119", "Si110–H238", "Si149–F237"]}, "barrier_eV": {"HSE06": 1.1, "HISS": 1.18, "LC-ωPBE": 1.05, "r²SCAN": 0.98, "r²SCAN+rVV10": 0.98, "RPBE": 1.07}, "eV over the neutral dangling bond alone and HF in the gas": {"start": {"HSE06": -0.26, "HISS": -0.28, "LC-ωPBE": -0.24, "r²SCAN": -0.38, "r²SCAN+rVV10": -0.52, "RPBE": -0.11}, "top": {"HSE06": 0.83, "HISS": 0.89, "LC-ωPBE": 0.81, "r²SCAN": 0.6, "r²SCAN+rVV10": 0.46, "RPBE": 0.96}}, "eV over the neutral passivated site alone and a free H atom": {"start": {"HSE06": 0.47, "HISS": 0.61, "LC-ωPBE": 0.63, "r²SCAN": 0.44, "r²SCAN+rVV10": 0.38, "RPBE": 0.21}, "top": {"HSE06": 1.57, "HISS": 1.79, "LC-ωPBE": 1.68, "r²SCAN": 1.42, "r²SCAN+rVV10": 1.36, "RPBE": 1.28}}, "reaction_energy_between_the_separated_parts_eV": {"HSE06": -0.73, "HISS": -0.89, "LC-ωPBE": -0.87, "r²SCAN": -0.83, "r²SCAN+rVV10": -0.9, "RPBE": -0.32}, "agreement_of_the_functionals": {"spread_of_the_barrier": "0.20 eV, or 18% of HSE06's barrier"}, "paths": {"HSE06": {"distance_along_it_angstrom": [0.0, 2.66, 4.46, 6.84, 9.68, 10.6, 12.28], "uncorrected_energy_eV": [0.0, 1.1, -0.02, -0.41, -0.64, -1.37, -1.9], "lengths_angstrom": {"Si109–Si110": [2.51, 2.51, 2.51, 2.51, 2.5, 2.78, 3.92], "Si109–H119": [2.68, 2.68, 2.68, 2.68, 2.67, 2.5, 1.52], "Si110–H238": [6.75, 5.94, 5.28, 4.82, 2.33, 1.53, 1.49], "Si112–H119": [1.5, 1.5, 1.5, 1.5, 1.5, 1.51, 2.14], "Si149–F237": [3.73, 1.98, 1.58, 1.58, 1.58, 1.58, 1.58], "F237–H238": [0.93, 1.22, 2.1, 2.53, 3.8, 4.49, 5.67]}}, "r²SCAN": {"distance_along_it_angstrom": [0.0, 1.68, 3.15, 4.97, 6.95, 9.13, 10.65], "uncorrected_energy_eV": [0.0, 0.14, 0.98, 0.15, -0.54, -1.62, -2.05], "lengths_angstrom": {"Si109–Si110": [2.51, 2.51, 2.51, 2.51, 2.51, 2.96, 3.92], "Si109–H119": [2.7, 2.7, 2.7, 2.7, 2.7, 2.45, 1.53], "Si110–H238": [6.93, 5.97, 5.94, 4.54, 3.56, 1.51, 1.49], "Si112–H119": [1.5, 1.5, 1.5, 1.5, 1.5, 1.5, 2.11], "Si149–F237": [3.76, 3.04, 2.01, 1.59, 1.58, 1.58, 1.58], "F237–H238": [0.94, 0.93, 1.22, 1.98, 2.68, 4.61, 5.66]}}}, "hydrogen's_vibrations_in_r²SCAN": {"moving_atoms_with_all_others_held": ["H119", "H238"], "harmonic_modes_per_cm": {"start": [570, 598, 667, 690, 2100, 3583], "top": ["548i", 597, 636, 689, 1479, 2101], "end": [612, 657, 758, 817, 1763, 2143]}, "zero_point_energy_to_add_eV": {"barrier": {"H": -0.168, "D": -0.119}, "reverse_barrier": {"H": -0.077, "D": -0.055}, "reaction_energy": {"H": -0.09, "D": -0.064}}}, "rates": {"about": "Estimates as (kT/h) exp(−barrier/kT), with any zero-point term above, and with no entropy or tunnelling. They are for atoms that already lie as at that end, so the supply of a reactant isn't in them. A barrier under 0.15 eV has none, nor has a path with no top between its ends, or an end that is held or that lies over a dip. The isotope ratio is from the harmonic partition functions of the modes above. An error of 0.1 eV is a factor of 18 at 125 °C, and of 6 at 400 °C.", "forward at 125 °C": {"log10_per_second": {"HSE06": 1.1, "HISS": 0.1, "LC-ωPBE": 1.8, "r²SCAN": 2.6, "r²SCAN+rVV10": 2.6, "RPBE": 1.5}, "spread_in_decades": 2.5, "rate_over_that_with_D_for_every_moving_H": 4.6}, "forward at 400 °C": {"log10_per_second": {"HSE06": 6.2, "HISS": 5.6, "LC-ωPBE": 6.5, "r²SCAN": 7.1, "r²SCAN+rVV10": 7.1, "RPBE": 6.4}, "spread_in_decades": 1.5, "rate_over_that_with_D_for_every_moving_H": 2.6}}, "electrons_in_HSE06": {"gap of Si, eV": 1.13, "start": {"iao_charges": {"F237": -0.53, "H238": 0.47, "Si149": 1.22}, "hirshfeld_spins": {"Si149": 0.61}}, "top": {"iao_charges": {"F237": -0.46, "H238": 0.2, "Si149": 1.47}, "hirshfeld_spins": {"F237": 0.31, "Si149": 0.25, "H238": 0.2, "N126": 0.07}, "localised orbitals over the valence edge of Si": [{"eV": -1.21, "spin": "up", "filling": 1.0, "largest_shares": {"H238": 0.12, "F237": 0.08, "Si149": 0.04, "N126": 0.03}}, {"eV": 1.98, "spin": "down", "filling": 0.0, "largest_shares": {"H238": 0.18, "F237": 0.13, "Si149": 0.08, "N126": 0.04}}]}, "end": {"iao_charges": {"F237": -0.53, "H238": -0.14, "Si149": 1.74}, "hirshfeld_spins": {"Si112": 0.49}}}, "ends_in_HSE06": {"start": [{"atom": "F237", "bonds_angstrom": {"H238": 0.935}}, {"atom": "H238", "bonds_angstrom": {"F237": 0.935}}, {"atom": "Si149", "bonds_angstrom": {"O197": 1.629, "N126": 1.746, "N128": 1.784}, "bond_angles_degrees": [107.1, 108.0, 118.5]}], "end": [{"atom": "F237", "bonds_angstrom": {"Si149": 1.58}}, {"atom": "H238", "bonds_angstrom": {"Si110": 1.491}}, {"atom": "Si149", "bonds_angstrom": {"F237": 1.58, "O197": 1.607, "N126": 1.723, "N128": 1.757}, "bond_angles_degrees": [102.1, 107.2, 108.5, 109.4, 109.6, 119.6]}]}, "near_atoms_in_HSE06_angstrom": {"start": {"H238": [-0.62, -1.09, 1.44], "F237": [-0.76, -1.97, 1.15], "Si149": [1.24, 0.16, -1.19], "O190": [-0.29, 0.45, 2.27], "O197": [0.35, 0.06, -2.55], "O196": [2.16, -0.25, 1.45], "Si161": [1.31, 0.88, 2.21], "N126": [1.9, 1.77, -1.09], "O215": [-0.5, 2.78, -0.29], "N128": [2.59, -0.99, -0.97], "Si175": [1.1, 2.82, -0.03], "Si179": [3.11, -1.28, 0.63], "Si170": [-1.21, 0.58, 3.61], "Si111": [-0.14, -0.12, -4.12], "H146": [1.12, -2.51, 3.22], "Si165": [3.49, 2.02, -1.69], "Si178": [3.8, -0.91, -2.15], "O217": [-1.3, -0.9, 4.3], "N145": [1.19, -1.97, 4.07], "N131": [3.86, 0.72, -2.69], "N132": [-2.43, -4.4, -0.54], "O224": [-4.52, 0.91, -2.87], "O231": [5.23, -1.46, -1.64], "O222": [-3.94, -3.21, -2.56], "Si102": [-2.17, 0.55, -5.23], "Si110": [-4.22, -0.04, -4.18], "Si109": [-4.21, -2.55, -4.04], "Si112": [-4.16, 4.82, -4.08], "H119": [-4.18, -5.23, -4.09]}, "top, those over 0.1 Å from the start": {"H238": [0.0, 0.0, 0.0], "F237": [-0.03, -1.17, -0.35]}, "end, those over 0.1 Å from the start": {"H238": [-4.15, -1.12, -3.77], "F237": [0.15, -0.13, -0.22], "Si149": [1.28, 0.15, -1.28], "O197": [0.47, 0.07, -2.67], "O224": [-4.6, 1.19, -2.87], "Si102": [-2.15, 0.65, -5.25], "Si110": [-4.23, 0.3, -4.19], "Si109": [-4.17, -3.61, -4.12], "Si112": [-4.13, 4.27, -4.06], "H119": [-4.15, -5.13, -4.13]}}, "other_routes_in_r²SCAN": ["Its top lies 0.06 eV over the given one's, and in it N131–Si149 also breaks.", "Its end relaxed to quite another structure.", "Its top lies 0.06 eV over the given one's, and in it N131–Si149 also breaks."], "run_times": ["r²SCAN relaxation in our DFT code (236 atoms): 60 s on 16 vCPUs (AMD EPYC).", "r²SCAN single point with a search for lower states in our DFT code, 6 runs (235 to 237 atoms): 93 to 190 s each on 16 vCPUs (AMD EPYC).", "sketches of the reaction's routes from a model of springs: 5 s on 2 vCPUs (AMD EPYC).", "searches for saddles and their ends with a learned potential, and not DFT (237 atoms): 139 s on one shared H100.", "r²SCAN single point in our DFT code, 6 runs (237 atoms): 57 to 221 s each on 16 vCPUs (AMD EPYC, Intel Xeon).", "r²SCAN relaxation of a reaction's end in our DFT code, 14 runs (235 to 237 atoms): 72 to 705 s each on 16 vCPUs (AMD EPYC, Intel Xeon).", "search of the reaction's routes with the learned potential PET-MAD (237 atoms): 1,522 s on 16 vCPUs (AMD EPYC).", "r²SCAN elastic band in our DFT code, 3 runs (237 atoms): 2,657 to 3,117 s each on 16 vCPUs (AMD EPYC, Intel Xeon).", "HSE06 relaxation in our DFT code (236 atoms): 245 s on 16 vCPUs (AMD EPYC).", "HSE06 single point with a search for lower states in our DFT code, 5 runs (235 to 237 atoms): 29 to 44 s each on one H200.", "HSE06 relaxation of a reaction's end in our DFT code, 4 runs (235 to 237 atoms): 13 to 24 s each on one H200.", "HSE06 elastic band in our DFT code (237 atoms): 328 s on one H200.", "HSE06 single point with a search for lower states in our DFT code (236 atoms): 33 s on one H100.", "HISS single point with a search for lower states in our DFT code, 6 runs (235 to 237 atoms): 46 to 75 s each on one H200.", "RPBE single point with a search for lower states in our DFT code, 6 runs (235 to 237 atoms): 75 to 264 s each on 16 vCPUs (AMD EPYC, Intel Xeon).", "r²SCAN+rVV10 single point with a search for lower states in our DFT code, 6 runs (235 to 237 atoms): 101 to 316 s each on 16 vCPUs (AMD EPYC, Intel Xeon).", "LC-ωPBE single point with a search for lower states in our DFT code, 4 runs (236 to 237 atoms): 57 to 96 s each on one H200.", "LC-ωPBE single point with a search for lower states in our DFT code, 2 runs (235 to 236 atoms): 63 to 68 s each on one H100.", "r²SCAN displacements of hydrogen in our DFT code, 3 runs (237 atoms): 397 to 728 s each on 16 vCPUs (AMD EPYC, Intel Xeon)."]}